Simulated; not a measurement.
{"formula": "C22H34Co2N2O20", "space_group": "P-1", "property": "magnetic ordering temperature, exchange couplings and magnons", "method": {"name": "r²SCAN+rVV10 fit to collinear orders' energies, with a classical Monte Carlo", "program": "The DFT code and UppASD 6.0.2", "known_error": "On insulators in our tests, it came within a quarter of the measured ordering temperature for 8 of 17, and was mostly too high."}, "notes": ["These values belong to the calculated collinear order, which may well not be the real one, and another order would have others.", "The couplings are from the energies of collinear orders, with the relaxed crystal held. 12 runs were made, in cells of up to 160 atoms. The k-meshes have 8 to 18 points.", "The model leaves out anisotropy, which can hold a collinear order against a small gain.", "The Curie–Weiss temperature is much rougher than an ordering temperature, and can have the wrong sign where couplings compete.", "A coupling's neighbours are the number of such pairs that an atom of its first site has, on average.", "With the same couplings, quantum spins S would have mean-field and Curie–Weiss temperatures (S + 1)/S times as large as these classical ones.", "An element's sites are numbered as they come in the structure.", "The remaining notes are on the crystal's structure and ground state.", "Without a U, the gap in r²SCAN+rVV10 of a compound with moments on an open d shell can be several times too narrow.", "r²SCAN+rVV10 can choose the wrong magnetic order, or give one to a crystal that really has none."], "caution": "Some of these results are doubtful; see the notes after them.", "values": {"curie_temperature_K": null, "mean_field_temperature_K": null, "curie_weiss_temperature_K": -0.24, "model_keeps_the_order": false, "magnon_bandwidth_meV": null, "mean_spins_with_what_they_induce_μB": {"Co1": 3.0, "Co2": 3.0}, "chief_couplings": [{"pair": "Co1–Co2", "distance_Å": 5.9, "neighbours": 2, "J_meV": -0.04}, {"pair": "Co1–Co2", "distance_Å": 8.59, "neighbours": 2, "J_meV": 0.02}, {"pair": "Co1–Co1", "distance_Å": 7.0, "neighbours": 2, "J_meV": -0.02}]}, "structure": {"cell": {"a": 6.998, "b": 10.378, "c": 10.466, "alpha": 111.11, "beta": 102.1, "gamma": 89.98}, "sites": [["N", "2i", 0.0184, 0.1439, 0.5186], ["H", "2i", 0.0413, 0.7739, 0.506], ["H", "2i", 0.0893, 0.9916, 0.6898], ["H", "2i", 0.0864, 0.3338, 0.8249], ["H", "2i", 0.1343, 0.8269, 0.3207], ["H", "2i", 0.1559, 0.1791, 0.5886], ["H", "2i", 0.1573, 0.0761, 0.349], ["H", "2i", 0.1616, 0.2959, 0.3073], ["H", "2i", 0.2636, 0.9329, 0.493], ["H", "2i", 0.2649, 0.8332, 0.9059], ["H", "2i", 0.2675, 0.681, 0.6481], ["H", "2i", 0.2917, 0.334, 0.4647], ["H", "2i", 0.3188, 0.977, 0.899], ["H", "2i", 0.3245, 0.6509, 0.4972], ["H", "2i", 0.3291, 0.4446, 0.2653], ["H", "2i", 0.4107, 0.7252, 0.0619], ["H", "2i", 0.4278, 0.9748, 0.1335], ["H", "2i", 0.4378, 0.0901, 0.7691], ["Co", "1a", 0, 0, 0], ["Co", "1g", 0, 0.5, 0.5], ["C", "2i", 0.0493, 0.0341, 0.388], ["C", "2i", 0.1215, 0.9086, 0.4184], ["C", "2i", 0.1197, 0.2358, 0.0307], ["C", "2i", 0.1671, 0.4073, 0.9241], ["C", "2i", 0.1978, 0.3737, 0.0435], ["C", "2i", 0.2081, 0.5656, 0.7992], ["C", "2i", 0.2402, 0.5345, 0.9305], ["C", "2i", 0.3017, 0.4694, 0.1715], ["C", "2i", 0.347, 0.6285, 0.058], ["C", "2i", 0.3774, 0.5969, 0.1791], ["C", "2i", 0.4938, 0.3081, 0.6855], ["O", "2i", 0.0245, 0.1521, 0.913], ["O", "2i", 0.1078, 0.4756, 0.6884], ["O", "2i", 0.148, 0.1988, 0.1363], ["O", "2i", 0.163, 0.3419, 0.4078], ["O", "2i", 0.2155, 0.66, 0.5458], ["O", "2i", 0.2598, 0.9348, 0.9551], ["O", "2i", 0.2844, 0.679, 0.8056], ["O", "2i", 0.3889, 0.2104, 0.688], ["O", "2i", 0.4495, 0.0089, 0.7965], ["O", "2i", 0.4924, 0.3337, 0.5761]], "relaxed_in": "r²SCAN+rVV10", "starting_structure": "a measured one from the Crystallography Open Database"}, "ground_state": {"method": "r²SCAN+rVV10", "program": "dft", "energy_above_hull_meV_per_atom": 109, "magnetic_order": "ferromagnetic", "kind_of_order_is_decided_in_this_method": false}, "notes_on_the_results": {"notes": ["They are fitted to E = −Σ J e·e over pairs of unit vectors, so a positive J favours parallel spins. There are 5 couplings, out to 8.6 Å, which take in those of longer bonds. Of the couplings, 2 are too small to tell from none, and taken as none. The fit misses the energies by 0.00 meV per spin, where those energies span 0.11 meV per spin. One of the orders lies 0.09 meV per spin below the calculated order.", "All of one atom's couplings add up to: Co1 −0.08, Co2 −0.05 meV.", "Cooled in UppASD, the model ends in another collinear order, 0.09 meV per spin below this order. In that state the Co1–Co2 pairs at 5.90 Å that are parallel in this order have a mean cosine of −1.00, and the Co1–Co1 pairs at 7.00 Å that are parallel in this order have a mean cosine of −1.00.", "In a classical Monte Carlo (UppASD) the cooled state orders at 0.31 K, against 0.49 K in mean field. Since that state isn't the collinear order that was calculated, neither of its temperatures is given as a value.", "The remaining notes are on the crystal's structure and ground state.", "The magnetic order is undecided, since the lowest states are too close to rank with confidence."]}, "run_times": {"this_property": ["r²SCAN+rVV10 single point, 12 runs (spin-polarised): from 26 s (80 atoms, 18 k-points) to 56 s (160 atoms, 8 k-points) on 16 vCPUs (AMD EPYC), summing to 8.5 min.", "UppASD, classical Heisenberg Monte Carlo temperature scan with the model's ground state (2 spins and 5 couplings per cell, supercells of some thousands of spins): 25 s on 16 vCPUs (AMD EPYC).", "Together these used 2.4 vCPU-hours."]}}